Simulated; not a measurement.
{"formula": "ZnPt(CN)4", "space_group": "P4_2/mcm", "property": "spin–orbit splittings at the band edges", "method": {"name": "r²SCAN with spin–orbit coupling", "program": "dft", "known_error": "In our tests on 11 semiconductors with no atom heavier than tellurium, r²SCAN's split-off energies were typically 5% under the measured ones (in Carrier and Wei, arXiv:cond-mat/0403409), while its gaps are usually too narrow, and its spin splittings have had only one test against measurement (Sakano et al., arXiv:1205.3005)."}, "notes": ["The bands, and so the gap, were made self-consistent with spin–orbit coupling, with no atom moved.", "The crystal has an inversion, which with time reversal keeps every level twofold, so no band's spins are split.", "Coordinates of k are in the reciprocal axes of the conventional cell.", "The remaining notes are on the crystal's structure and ground state.", "The gap in r²SCAN is typically 20 to 30% too narrow, by our tests.", "With spin–orbit coupling a gap in r²SCAN is usually too narrow, so it needn't be nearer the real one than the gap without."], "structure": {"cell": {"a": 5.357, "c": 13.429}, "sites": [["Zn", "2b", 0, 0, 0.25], ["Pt", "2c", 0.5, 0.5, 0], ["C", "8o", 0.3154, 0.3154, 0.1033], ["N", "8o", 0.2055, 0.2055, 0.1631]], "relaxed_in": "r²SCAN", "starting_structure": "a measured one from the Crystallography Open Database"}, "values": {"r²SCAN_gap_without_the_coupling_eV": 4.46, "r²SCAN_gap_with_the_coupling_eV": 4.14, "valence_top_at": "M", "conduction_bottom_at": "near k = (0, 0, 0.33)", "valence_spin_splitting_meV": 0, "valence_spin_splitting_coefficient_α_eV_Å": 0, "conduction_spin_splitting_meV": 0, "conduction_spin_splitting_coefficient_α_eV_Å": 0}, "ground_state": {"method": "r²SCAN", "program": "dft", "energy_above_hull_meV_per_atom": 225, "magnetic_order": "none"}, "notes_on_the_results": {"notes": ["Without the coupling, neither edge is a threefold level that lies clear of the other bands, so no split-off energy is given."]}, "run_times": {"this_property": ["r²SCAN+SOC single point with band energies (20 atoms, 32 k-points, with a search for the band edges over many further k-points): 13 s on 16 vCPUs (AMD EPYC)."]}}